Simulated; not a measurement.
{"material": "amorphous Al₀.₆Ta₀.₄O₁.₆₃N₀.₁₈ on monolayer MoTe₂", "family": "amorphous insulators on monolayer channels", "design": {"channel": "MoTe2", "host": "Al", "guest": "Ta", "share": 0.4, "nitrogen": 0.1}, "what": "one periodic stack of amorphous Al₀.₆Ta₀.₄O₁.₆₃N₀.₁₈ and monolayer MoTe₂, with two interfaces", "formula": "Al33Mo12Ta22H8N11O92Te24", "method": "A stack is periodic, with one perfect trigonal prismatic sheet of 12 formula units between the two faces of a film of the insulator. The film was melted and quenched alone by the learned potential PET-MAD, with every mass set to 25 u, and four hydrogens on each face, which extra anions balance (two H₂O in an oxide). Restraints kept it within 21 Å, the anions apart, and each hydrogen on an anion near its face. That potential, with D3's dispersion, laid the sheet on the film and set the stack's height. Then r²SCAN+rVV10 relaxed its atoms for up to about eight steps at Γ, and r²SCAN at one other k-point lined up the sheet and the film's middle by the potentials at their atoms. The insulator's edges are medians over 6 cells of the glass alone, which PET-MAD quenched and r²SCAN relaxed. They are from PBE0 with 1/ε∞ of exact exchange, in one snapshot of PET-MAD's zero-point and 300 K vibrations. The sheet is cut from the 2H crystal, as r²SCAN+rVV10 relaxes that. Its edges are the free sheet's in HSE06, each moved as spin–orbit coupling moves r²SCAN's. The code is our DFT code, but for the crystal, the spin–orbit shifts and the glass's ε∞, which are VASP's.", "check_against_measurements": {"summary": "This method failed its check, against 20 barriers for holes by photoemission on MoS₂ and WS₂ of one or more layers. A change of insulator was 1.31 eV off (root mean square), where 0.5 was allowed and predicting no change gives 1.28. The values were 1.0 eV off, and the worst, one each of TiO₂ and ZnO, 2.5 eV. Three changes of channel on silica were 0.95 eV off, against 0.57. Six conduction edges by internal photoemission were from 0.4 eV too low to 1.4 eV too high. These figures are from before hydrogen was tethered to the anions in the melt. The channel's gap, which the barrier for electrons subtracts, is unchecked, as are the density, the permittivity and the bonds.", "properties": {}}, "caveats": ["The barriers rest on the dipoles of the film's faces, which the potential and the assumed amount of hydrogen set, and the standard errors leave that out. The potential feels no long-range field, and nothing keeps a film unpolarised. So a stack's barriers are for the film's middle, between faces whose own can differ by 2 eV. An insulator that is grown on a sheet may meet it quite differently, and its screening of the sheet's gap isn't included.", "A stack has a gap if r²SCAN gives it over 0.3 eV at its one k-point. The others are averaged in, and the mean is unsound if they are the majority.", "By our own rule, a cell is partly crystallised if its cations' strongest Bragg peak is over half a perfect crystal's. Glassy ones have 0.15 to 0.4 of it, and some lie between.", "The hybrid's gaps of these glasses can miss those of real films by about 2 eV either way. Silica's is 9.9 eV against a measured 8.9 (Afanas'ev and Stesmans, 2000).", "The quick quench leaves defects in some films, such as molecules of water, or silicon with under four anions."], "this_stack": {"electron_barrier_ev": 1.157, "hole_barrier_ev": 2.896, "r2scan_gap_at_one_k_point_ev": 1.472}, "mean_of_all_stacks": {"electron_barrier_ev": 0.937, "hole_barrier_ev": 3.118, "percent_with_a_gap": 100.0}, "partly_crystallised": false, "strongest_bragg_peak_of_the_cations": 0.209, "closest_pair_across_without_hydrogen": {"atoms": "Te–O", "angstrom": 3.1}, "hydrogens_on_no_anion": 0, "oxygens_with_two_or_more_hydrogens": 1, "quench_ps": 14.4, "structure_from_learned_potential": {"lattice_angstrom": [[12.271, 0.0, 0.0], [-6.135, 10.627, 0.0], [0.0, 0.0, 28.033]], "sites_fractional": [["Mo", 0.1851, 0.6885, 0.0564], ["Te", 0.8512, 0.3543, 0.9921], ["Te", 0.8517, 0.3544, 0.1202], ["Mo", 0.3515, 0.022, 0.0572], ["Te", 0.0192, 0.6889, 0.9921], ["Te", 0.0188, 0.687, 0.121], ["Mo", 0.184, 0.1877, 0.0574], ["Te", 0.8526, 0.8559, 0.9925], ["Te", 0.853, 0.8557, 0.1205], ["Mo", 0.3519, 0.5212, 0.0562], ["Te", 0.0183, 0.1876, 0.9925], ["Te", 0.0174, 0.1886, 0.1213], ["Mo", 0.5185, 0.8557, 0.0564], ["Te", 0.1849, 0.5211, 0.9923], ["Te", 0.1849, 0.5212, 0.12], ["Mo", 0.5181, 0.3548, 0.0566], ["Te", 0.183, 0.0206, 0.9938], ["Te", 0.1847, 0.0205, 0.1219], ["Mo", 0.6857, 0.6912, 0.0566], ["Te", 0.3506, 0.3531, 0.9924], ["Te", 0.3519, 0.3551, 0.1206], ["Mo", 0.8518, 0.0223, 0.0569], ["Te", 0.5183, 0.6888, 0.9923], ["Te", 0.5177, 0.6884, 0.1205], ["Mo", 0.6849, 0.1881, 0.0565], ["Te", 0.3516, 0.856, 0.9922], ["Te", 0.3517, 0.8548, 0.1205], ["Mo", 0.8538, 0.5222, 0.0562], ["Te", 0.5178, 0.1875, 0.9925], ["Te", 0.5192, 0.1894, 0.121], ["Mo", 0.0182, 0.8539, 0.0572], ["Te", 0.6863, 0.5251, 0.994], ["Te", 0.6873, 0.5234, 0.1191], ["Mo", 0.0179, 0.3542, 0.0563], ["Te", 0.6855, 0.0214, 0.9924], ["Te", 0.6844, 0.022, 0.1209], ["O", 0.0138, 0.1351, 0.6461], ["O", 0.6913, 0.6632, 0.8545], ["Ta", 0.4184, 0.0285, 0.8561], ["O", 0.614, 0.478, 0.3876], ["Al", 0.8188, 0.2041, 0.3205], ["Al", 0.5558, 0.5724, 0.4156], ["O", 0.1509, 0.8916, 0.2967], ["O", 0.1659, 0.7431, 0.5548], ["Ta", 0.0761, 0.3678, 0.3863], ["Ta", 0.9826, 0.1329, 0.7193], ["O", 0.5534, 0.2109, 0.2498], ["Ta", 0.6511, 0.2442, 0.4498], ["Al", 0.1661, 0.0334, 0.8596], ["O", 0.4745, 0.2114, 0.7362], ["O", 0.1292, 0.0898, 0.447], ["O", 0.9089, 0.2328, 0.5726], ["O", 0.638, 0.0876, 0.666], ["Ta", 0.935, 0.103, 0.5881], ["O", 0.0948, 0.5229, 0.3594], ["O", 0.2925, 0.0464, 0.5553], ["O", 0.8847, 0.6359, 0.7922], ["O", 0.5076, 0.6502, 0.2442], ["Al", 0.9271, 0.0219, 0.8299], ["Al", 0.7413, 0.0961, 0.4784], ["O", 0.757, 0.3417, 0.5948], ["O", 0.7526, 0.9451, 0.8346], ["O", 0.6668, 0.1241, 0.7855], ["Al", 0.5285, 0.3784, 0.341], ["N", 0.2657, 0.0288, 0.3865], ["O", 0.3786, 0.5686, 0.7382], ["O", 0.7391, 0.7541, 0.5887], ["O", 0.858, 0.3561, 0.3002], ["O", 0.9337, 0.6607, 0.2765], ["Ta", 0.8443, 0.5017, 0.3044], ["O", 0.6755, 0.4395, 0.4784], ["O", 0.57, 0.8239, 0.685], ["O", 0.9791, 0.8376, 0.3735], ["O", 0.1892, 0.6543, 0.4601], ["O", 0.9234, 0.893, 0.4556], ["O", 0.89, 0.8639, 0.2858], ["N", 0.8955, 0.5724, 0.3666], ["Al", 0.6322, 0.9844, 0.82], ["O", 0.4197, 0.8946, 0.5617], ["Al", 0.4929, 0.5058, 0.2513], ["Al", 0.1261, 0.5112, 0.4921], ["O", 0.0979, 0.3197, 0.7174], ["O", 0.5469, 0.4387, 0.2131], ["Al", 0.3538, 0.8326, 0.7919], ["N", 0.7355, 0.3423, 0.7187], ["O", 0.4328, 0.7346, 0.4701], ["O", 0.3243, 0.2797, 0.5032], ["O", 0.1004, 0.866, 0.8447], ["Al", 0.7322, 0.7911, 0.8169], ["O", 0.2639, 0.5008, 0.5098], ["O", 0.7875, 0.4479, 0.2235], ["O", 0.0388, 0.0169, 0.7228], ["Al", 0.13, 0.7171, 0.7209], ["O", 0.957, 0.8525, 0.6429], ["O", 0.8222, 0.6185, 0.6897], ["O", 0.0419, 0.0549, 0.8722], ["O", 0.6487, 0.0995, 0.4291], ["Al", 0.4972, 0.8615, 0.5163], ["O", 0.5599, 0.0154, 0.8708], ["O", 0.4827, 0.2336, 0.45], ["O", 0.4703, 0.4229, 0.8277], ["Al", 0.2598, 0.9163, 0.3393], ["Ta", 0.78, 0.536, 0.4249], ["Ta", 0.5131, 0.7332, 0.7418], ["O", 0.1422, 0.7958, 0.6674], ["O", 0.5212, 0.2034, 0.8325], ["O", 0.0029, 0.4804, 0.5351], ["O", 0.6695, 0.5154, 0.6131], ["Al", 0.268, 0.4333, 0.707], ["O", 0.8118, 0.0409, 0.7077], ["O", 0.6448, 0.4116, 0.8963], ["N", 0.3961, 0.9294, 0.4739], ["Ta", 0.7216, 0.2578, 0.6594], ["O", 0.9714, 0.1361, 0.7865], ["O", 0.9386, 0.6196, 0.455], ["N", 0.507, 0.8431, 0.7895], ["O", 0.2145, 0.5048, 0.6652], ["O", 0.466, 0.8559, 0.3826], ["Ta", 0.0451, 0.4494, 0.6765], ["Al", 0.5374, 0.9411, 0.3323], ["O", 0.892, 0.1196, 0.4636], ["Al", 0.3446, 0.4291, 0.3538], ["Al", 0.9846, 0.7959, 0.7987], ["O", 0.501, 0.2228, 0.3489], ["O", 0.5127, 0.3066, 0.5468], ["Ta", 0.6162, 0.2419, 0.7738], ["O", 0.1747, 0.3427, 0.4339], ["O", 0.191, 0.3786, 0.3392], ["O", 0.664, 0.4389, 0.2992], ["O", 0.5535, 0.2682, 0.6439], ["O", 0.7234, 0.8535, 0.2272], ["Ta", 0.9871, 0.0536, 0.4857], ["Al", 0.2934, 0.3897, 0.4759], ["O", 0.6496, 0.7235, 0.7648], ["O", 0.7533, 0.9774, 0.6096], ["Al", 0.625, 0.3671, 0.2379], ["Al", 0.7006, 0.8605, 0.5588], ["Al", 0.3423, 0.2045, 0.5525], ["Al", 0.6229, 0.3681, 0.592], ["Al", 0.8422, 0.825, 0.4027], ["Al", 0.9931, 0.8121, 0.3059], ["N", 0.2666, 0.0657, 0.6905], ["N", 0.7486, 0.2441, 0.5024], ["O", 0.4151, 0.9751, 0.3136], ["O", 0.7866, 0.9021, 0.367], ["Al", 0.5284, 0.1385, 0.304], ["Al", 0.6869, 0.9723, 0.6665], ["Al", 0.3244, 0.0811, 0.7531], ["O", 0.8971, 0.8699, 0.807], ["O", 0.3818, 0.9953, 0.7843], ["N", 0.0052, 0.5462, 0.7234], ["Ta", 0.7808, 0.9259, 0.3012], ["O", 0.7538, 0.3653, 0.4067], ["N", 0.1914, 0.7824, 0.3872], ["O", 0.3446, 0.3443, 0.6993], ["O", 0.6036, 0.8663, 0.3], ["Ta", 0.0577, 0.6144, 0.4051], ["O", 0.0267, 0.5298, 0.6255], ["Al", 0.3862, 0.1869, 0.3966], ["Ta", 0.3443, 0.8009, 0.4298], ["O", 0.9117, 0.6487, 0.5784], ["Ta", 0.8126, 0.6769, 0.6192], ["O", 0.9209, 0.2369, 0.3693], ["O", 0.6507, 0.1089, 0.3247], ["O", 0.2574, 0.7345, 0.7499], ["O", 0.7289, 0.6763, 0.4242], ["N", 0.474, 0.5064, 0.474], ["O", 0.5369, 0.7432, 0.5459], ["O", 0.6969, 0.4228, 0.7934], ["Al", 0.8601, 0.3341, 0.548], ["O", 0.4373, 0.4257, 0.3033], ["O", 0.0721, 0.1481, 0.543], ["O", 0.3065, 0.849, 0.8504], ["N", 0.2451, 0.1278, 0.8012], ["Ta", 0.2853, 0.9013, 0.5309], ["Al", 0.4382, 0.6192, 0.506], ["O", 0.8509, 0.0951, 0.2896], ["Ta", 0.8414, 0.5275, 0.7376], ["O", 0.3217, 0.2423, 0.6108], ["O", 0.8905, 0.2915, 0.665], ["O", 0.0276, 0.4413, 0.4414], ["O", 0.4459, 0.575, 0.3783], ["O", 0.1574, 0.8861, 0.4797], ["O", 0.6628, 0.9606, 0.5138], ["O", 0.3039, 0.059, 0.8904], ["Ta", 0.0921, 0.9132, 0.6844], ["Ta", 0.3841, 0.2344, 0.6686], ["O", 0.078, 0.8264, 0.7468], ["Ta", 0.1192, 0.9347, 0.4232], ["Al", 0.5054, 0.3714, 0.4891], ["O", 0.3758, 0.3188, 0.3819], ["Al", 0.0322, 0.6126, 0.5732], ["Ta", 0.6291, 0.4918, 0.8412], ["O", 0.8669, 0.9589, 0.5399], ["H", 0.8215, 0.5273, 0.2072], ["H", 0.6382, 0.7765, 0.2272], ["H", 0.7824, 0.8292, 0.2157], ["H", 0.5021, 0.6967, 0.2714], ["H", 0.1668, 0.8418, 0.8485], ["H", 0.3123, 0.2167, 0.8121], ["H", 0.5866, 0.3238, 0.9021], ["H", 0.1788, 0.1429, 0.7853]]}, "structure_after_r2scan": {"lattice_angstrom": [[12.271, 0.0, 0.0], [-6.135, 10.627, 0.0], [0.0, 0.0, 28.033]], "sites_fractional": [["Mo", 0.2285, 0.7782, 0.0514], ["Te", 0.8953, 0.4457, 0.9873], ["Te", 0.8972, 0.4459, 0.115], ["Mo", 0.3903, 0.1086, 0.0532], ["Te", 0.0609, 0.7797, 0.9878], ["Te", 0.0617, 0.7774, 0.1162], ["Mo", 0.2283, 0.2798, 0.0537], ["Te", 0.8938, 0.9443, 0.9885], ["Te", 0.8947, 0.9456, 0.1169], ["Mo", 0.3942, 0.6124, 0.0517], ["Te", 0.0623, 0.2779, 0.9883], ["Te", 0.0605, 0.28, 0.1167], ["Mo", 0.5622, 0.9476, 0.0516], ["Te", 0.229, 0.6123, 0.9868], ["Te", 0.2283, 0.6124, 0.116], ["Mo", 0.5619, 0.4469, 0.0532], ["Te", 0.2253, 0.1137, 0.9899], ["Te", 0.2265, 0.1116, 0.118], ["Mo", 0.7281, 0.7789, 0.0529], ["Te", 0.3949, 0.4446, 0.9885], ["Te", 0.3955, 0.4481, 0.117], ["Mo", 0.8942, 0.1116, 0.0525], ["Te", 0.5625, 0.7796, 0.9879], ["Te", 0.5599, 0.7799, 0.1157], ["Mo", 0.7304, 0.2774, 0.0518], ["Te", 0.3947, 0.9469, 0.9876], ["Te", 0.3939, 0.9433, 0.1165], ["Mo", 0.8941, 0.6121, 0.0517], ["Te", 0.558, 0.2751, 0.9907], ["Te", 0.5627, 0.2773, 0.1156], ["Mo", 0.0607, 0.9454, 0.053], ["Te", 0.7271, 0.6135, 0.9886], ["Te", 0.7292, 0.6124, 0.1171], ["Mo", 0.0632, 0.4465, 0.0514], ["Te", 0.7302, 0.1122, 0.9872], ["Te", 0.728, 0.1119, 0.1168], ["O", 0.0056, 0.1173, 0.6463], ["O", 0.6942, 0.6742, 0.8569], ["Ta", 0.4002, 0.0072, 0.8614], ["O", 0.6029, 0.4522, 0.3873], ["Al", 0.8097, 0.1763, 0.3226], ["Al", 0.5446, 0.546, 0.4154], ["O", 0.1409, 0.8644, 0.2984], ["O", 0.1547, 0.7198, 0.5579], ["Ta", 0.0665, 0.3421, 0.3877], ["Ta", 0.9718, 0.1155, 0.7187], ["O", 0.5428, 0.1838, 0.2511], ["Ta", 0.6368, 0.2194, 0.451], ["Al", 0.1478, 0.0191, 0.8599], ["O", 0.4668, 0.2024, 0.7393], ["O", 0.1195, 0.0627, 0.4485], ["O", 0.8995, 0.2128, 0.574], ["O", 0.6276, 0.0705, 0.6667], ["Ta", 0.9244, 0.0817, 0.5886], ["O", 0.0839, 0.4967, 0.3607], ["O", 0.2852, 0.0229, 0.5566], ["O", 0.8385, 0.6243, 0.7929], ["O", 0.5034, 0.6267, 0.2411], ["Al", 0.9159, 0.0206, 0.8295], ["Al", 0.7317, 0.0744, 0.4791], ["O", 0.7471, 0.3214, 0.5957], ["O", 0.7435, 0.9456, 0.8349], ["O", 0.659, 0.1188, 0.7867], ["Al", 0.5196, 0.3526, 0.3401], ["N", 0.2554, 0.0018, 0.3872], ["O", 0.3687, 0.5544, 0.7405], ["O", 0.7288, 0.737, 0.5941], ["O", 0.8501, 0.3275, 0.3021], ["O", 0.926, 0.6335, 0.2788], ["Ta", 0.8354, 0.4725, 0.3045], ["O", 0.6621, 0.4102, 0.4783], ["O", 0.5553, 0.8088, 0.6853], ["O", 0.9697, 0.8113, 0.3752], ["O", 0.179, 0.6338, 0.4624], ["O", 0.9114, 0.866, 0.4573], ["O", 0.8785, 0.8338, 0.288], ["N", 0.8844, 0.5442, 0.3678], ["Al", 0.62, 0.9779, 0.8209], ["O", 0.4088, 0.866, 0.5624], ["Al", 0.4885, 0.4823, 0.2487], ["Al", 0.1169, 0.4899, 0.4937], ["O", 0.0892, 0.3055, 0.7159], ["O", 0.5485, 0.4178, 0.2124], ["Al", 0.3404, 0.816, 0.7958], ["N", 0.7163, 0.3319, 0.7177], ["O", 0.424, 0.7096, 0.4703], ["O", 0.3127, 0.2565, 0.5058], ["O", 0.0735, 0.8496, 0.8432], ["Al", 0.7209, 0.7927, 0.8172], ["O", 0.2548, 0.4785, 0.5108], ["O", 0.7825, 0.4168, 0.226], ["O", 0.0288, 0.0005, 0.7242], ["Al", 0.1181, 0.6997, 0.7237], ["O", 0.9539, 0.8347, 0.6432], ["O", 0.8115, 0.5984, 0.69], ["O", 0.0296, 0.0496, 0.8712], ["O", 0.6374, 0.0758, 0.4304], ["Al", 0.4878, 0.838, 0.5158], ["O", 0.5505, 0.0055, 0.8719], ["O", 0.4671, 0.2083, 0.4505], ["O", 0.5283, 0.4366, 0.8104], ["Al", 0.2505, 0.8888, 0.3403], ["Ta", 0.7687, 0.5093, 0.4249], ["Ta", 0.5006, 0.7217, 0.7429], ["O", 0.1401, 0.7825, 0.6708], ["O", 0.5008, 0.1825, 0.8346], ["O", 0.9926, 0.4586, 0.5366], ["O", 0.6599, 0.4954, 0.6126], ["Al", 0.2596, 0.4212, 0.708], ["O", 0.801, 0.0185, 0.7077], ["O", 0.6674, 0.4374, 0.8956], ["N", 0.3889, 0.9043, 0.4759], ["Ta", 0.7103, 0.2409, 0.6607], ["O", 0.9629, 0.1328, 0.785], ["O", 0.9265, 0.5934, 0.4557], ["N", 0.4968, 0.8336, 0.7902], ["O", 0.2053, 0.4983, 0.6687], ["O", 0.4554, 0.8318, 0.3838], ["Ta", 0.0343, 0.4321, 0.6795], ["Al", 0.5279, 0.9141, 0.3331], ["O", 0.8815, 0.0946, 0.4644], ["Al", 0.3364, 0.405, 0.3516], ["Al", 0.958, 0.7851, 0.7966], ["O", 0.4914, 0.1965, 0.3497], ["O", 0.5021, 0.2832, 0.5477], ["Ta", 0.6096, 0.2375, 0.7808], ["O", 0.1602, 0.3133, 0.4365], ["O", 0.1803, 0.3526, 0.3404], ["O", 0.6564, 0.4104, 0.2999], ["O", 0.5434, 0.2495, 0.6445], ["O", 0.72, 0.8341, 0.2269], ["Ta", 0.9752, 0.0276, 0.4866], ["Al", 0.2811, 0.3646, 0.4775], ["O", 0.6415, 0.7206, 0.7648], ["O", 0.7426, 0.9593, 0.61], ["Al", 0.6184, 0.3392, 0.2371], ["Al", 0.6905, 0.8395, 0.5605], ["Al", 0.3325, 0.1807, 0.5547], ["Al", 0.6127, 0.3471, 0.5925], ["Al", 0.8323, 0.7991, 0.4039], ["Al", 0.9834, 0.7844, 0.3074], ["N", 0.2587, 0.0505, 0.6942], ["N", 0.7383, 0.2209, 0.503], ["O", 0.4058, 0.9482, 0.3144], ["O", 0.7751, 0.8748, 0.3684], ["Al", 0.5193, 0.112, 0.3049], ["Al", 0.6756, 0.9555, 0.6668], ["Al", 0.3205, 0.0716, 0.7568], ["O", 0.8846, 0.8719, 0.8038], ["O", 0.3606, 0.9745, 0.7893], ["N", 0.9923, 0.528, 0.727], ["Ta", 0.7707, 0.8981, 0.3022], ["O", 0.7406, 0.3373, 0.4073], ["N", 0.1817, 0.7562, 0.3883], ["O", 0.334, 0.3308, 0.6992], ["O", 0.5936, 0.8386, 0.3009], ["Ta", 0.0462, 0.5881, 0.4063], ["O", 0.0104, 0.5084, 0.628], ["Al", 0.3746, 0.1616, 0.3962], ["Ta", 0.3339, 0.7764, 0.4311], ["O", 0.9011, 0.6289, 0.579], ["Ta", 0.803, 0.6562, 0.6211], ["O", 0.9104, 0.2106, 0.3721], ["O", 0.6413, 0.0817, 0.3259], ["O", 0.2417, 0.7147, 0.7549], ["O", 0.7177, 0.6497, 0.4245], ["N", 0.4626, 0.4808, 0.4741], ["O", 0.5299, 0.7195, 0.5458], ["O", 0.7345, 0.4011, 0.8026], ["Al", 0.8485, 0.3114, 0.5488], ["O", 0.4324, 0.4043, 0.3017], ["O", 0.0609, 0.1242, 0.5437], ["O", 0.2977, 0.829, 0.8552], ["N", 0.2349, 0.1169, 0.8027], ["Ta", 0.275, 0.8758, 0.5328], ["Al", 0.4298, 0.5952, 0.5063], ["O", 0.8435, 0.068, 0.2927], ["Ta", 0.8275, 0.505, 0.7387], ["O", 0.3117, 0.2161, 0.6132], ["O", 0.8784, 0.2723, 0.6688], ["O", 0.0198, 0.4194, 0.4429], ["O", 0.4349, 0.5489, 0.3782], ["O", 0.1509, 0.8614, 0.4806], ["O", 0.6532, 0.9391, 0.5147], ["O", 0.2793, 0.0363, 0.8912], ["Ta", 0.0856, 0.8975, 0.686], ["Ta", 0.3774, 0.2191, 0.6718], ["O", 0.05, 0.7966, 0.7467], ["Ta", 0.1102, 0.9099, 0.4243], ["Al", 0.4924, 0.3454, 0.4896], ["O", 0.3647, 0.2927, 0.3797], ["Al", 0.0192, 0.5893, 0.5747], ["Ta", 0.6755, 0.5181, 0.8376], ["O", 0.8562, 0.9348, 0.541], ["H", 0.8192, 0.4885, 0.2049], ["H", 0.6353, 0.7571, 0.2248], ["H", 0.7801, 0.8123, 0.2142], ["H", 0.494, 0.6731, 0.2674], ["H", 0.1299, 0.8168, 0.8504], ["H", 0.3045, 0.202, 0.8155], ["H", 0.6017, 0.3538, 0.9046], ["H", 0.1737, 0.137, 0.7855]]}, "definitions": "The barrier for holes is the channel's valence edge less the insulator's, and that for electrons is the insulator's conduction edge less the channel's. By our own rule, the glass's valence edge passes over one filled level for every 20 anions, which in oxides usually puts it 0.2 to 0.7 eV under the highest, and with nitrogen can put it further. Its conduction edge passes over up to as many empty levels that are spread over fewer than ten atoms.", "run_times": ["r²SCAN and HSE06 on the channel in our DFT code, 2 runs (3 to 12 atoms): 17 to 235 s each on 16 vCPUs (AMD EPYC, Intel Xeon).", "melt, quench and vibrations of the glass with PET-MAD, 6 runs (112 atoms): 1,071 to 1,195 s each on 4 vCPUs (Intel Xeon).", "r²SCAN relaxation of the glass in our DFT code, 6 runs (112 atoms): 168 to 369 s each on 16 vCPUs (AMD EPYC, Intel Xeon).", "levels of the glass in our DFT code, once with HSE06 and twice with dielectric-dependent PBE0, 6 runs (112 atoms): 182 to 324 s each on 16 vCPUs (AMD EPYC).", "melt and quench of the film with PET-MAD, 16 runs (166 atoms): 1,031 to 3,169 s each on 4 vCPUs (AMD EPYC, Intel Xeon).", "relaxation of the sheet on the film with PET-MAD and D3, 16 runs (202 atoms): 475 to 1,408 s each on 4 vCPUs (AMD EPYC, Intel Xeon).", "r²SCAN+rVV10 relaxation of the stack in our DFT code, 16 runs (202 atoms): 98 to 192 s each on 16 vCPUs (AMD EPYC, Intel Xeon)."]}